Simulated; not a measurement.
{"material": "amorphous La₆₁Al₂₉Ba₁₀ oxynitride with 31% N", "nominal_atomic_percent": {"Al": 12.86, "Ba": 4.43, "La": 27.05, "N": 17.26, "O": 38.41}, "how_its_cells_were_made": "The learned potential PET-MAD-S 1.6 cooled 6 melts of about 98 atoms (starting temperature 3700 to 4100 K) at 82 to 90 K/ps, with its pressure corrected to DFT's, to 45% of their starting temperature, and then to 300 K in a few ps. VASP, in r²SCAN+rVV10 without spin, then relaxed each glass's atoms and volume at 0 K. Springs kept the hot anions from pairing. So fast a quench leaves more disorder than a real glass has, and the composition may really crystallise or unmix.", "cell": "Number 6 of 6. One cell's values scatter about the glass's.", "atoms_in_the_cell": {"Al": 13, "Ba": 4, "La": 26, "N": 17, "O": 37}, "structure": {"method": "A learned potential's quench, last relaxed in r²SCAN+rVV10 by our DFT code.", "cubic_cell_side_angstrom": 11.718, "positions_angstrom": {"Al": [[5.37, 11.34, 2.39], [4.15, 8.86, 4.25], [9.09, 6.86, 5.55], [9.38, 8.92, 7.05], [10.74, 1.17, 5.01], [1.66, 1.8, 6.53], [6.84, 6.53, 11.43], [2.55, 9.65, 10.01], [10.69, 0.54, 2.46], [2.58, 0.83, 9.42], [1.69, 7.51, 3.36], [4.65, 1.69, 7.5], [4.48, 4.81, 7.55]], "Ba": [[0.79, 6.96, 7.01], [2.22, 1.13, 3.15], [6.26, 9.25, 8.58], [10.51, 4.33, 3.84]], "La": [[11.51, 11.06, 8.14], [7.64, 2.0, 1.75], [6.01, 6.96, 5.77], [8.92, 6.09, 8.42], [5.16, 0.13, 10.92], [10.8, 3.29, 7.6], [7.73, 3.67, 5.97], [1.48, 5.21, 1.34], [3.68, 6.88, 9.92], [6.49, 3.88, 9.78], [3.25, 10.46, 6.87], [8.17, 0.88, 8.18], [4.9, 8.54, 1.28], [9.98, 4.25, 11.46], [8.58, 10.46, 0.32], [6.68, 5.41, 2.64], [2.71, 4.48, 4.85], [8.13, 10.48, 4.49], [4.18, 3.22, 0.65], [1.2, 9.46, 0.93], [9.69, 7.71, 2.17], [1.73, 4.0, 9.5], [11.22, 7.46, 10.43], [11.71, 1.08, 11.29], [0.18, 9.96, 4.79], [5.26, 1.84, 4.55]], "N": [[6.36, 1.7, 6.72], [9.62, 0.87, 0.99], [1.45, 11.15, 9.89], [4.12, 10.22, 3.05], [11.14, 5.11, 9.37], [3.4, 1.6, 6.01], [10.16, 11.4, 4.02], [9.86, 5.39, 6.38], [3.0, 3.7, 2.67], [7.96, 7.8, 6.84], [8.03, 6.28, 4.22], [4.15, 0.28, 8.62], [2.91, 5.62, 8.05], [1.65, 8.1, 10.52], [10.5, 9.06, 0.33], [0.49, 0.49, 5.98], [9.52, 2.24, 5.89]], "O": [[4.54, 3.25, 8.42], [1.51, 1.84, 8.35], [7.36, 7.21, 1.23], [4.96, 9.15, 5.84], [8.37, 3.51, 8.48], [5.89, 7.8, 10.67], [2.88, 4.98, 11.21], [2.96, 1.84, 10.84], [6.16, 10.61, 0.98], [8.43, 9.56, 2.51], [9.11, 10.64, 7.07], [5.05, 7.44, 3.6], [4.73, 1.19, 1.85], [1.1, 9.54, 6.93], [10.14, 8.4, 5.44], [4.89, 4.71, 5.8], [10.39, 8.39, 8.37], [5.95, 5.68, 8.13], [6.37, 2.21, 11.39], [5.71, 5.19, 0.09], [8.11, 5.69, 10.58], [6.68, 0.24, 3.44], [8.54, 4.08, 1.65], [11.3, 1.96, 3.43], [1.02, 3.42, 6.07], [1.12, 5.91, 3.8], [3.63, 9.07, 8.7], [0.52, 11.64, 1.71], [6.84, 3.27, 3.74], [10.39, 1.2, 9.23], [7.26, 11.2, 9.89], [10.97, 5.97, 0.9], [0.28, 8.49, 2.94], [2.55, 7.48, 1.82], [0.4, 3.32, 0.01], [3.62, 9.91, 11.45], [2.49, 8.35, 4.69]]}}, "density": {"method": "The volume that VASP's r²SCAN+rVV10 gave after the learned potential's quench.", "known_error": "It was 4% from the measured density (root mean square) in 45 oxide glasses and dense films.", "g_per_cm3": 5.51}, "thermal_conductivity": {"method": "Calculated by the harmonic theory of Allen and Feldman, in r²SCAN+rVV10 without spin, by our plane-wave PAW DFT code. That relaxed the cell's atoms again at its volume, to 0.003 eV/Å, and found its force constants by perturbation theory, at 500 eV and Γ. They were interpolated to 4×4×4 wavevectors, with the long-ranged forces of the Born charges. A mode's diffusivity sums its couplings to the others by the heat flux, and we gave that sum's delta function a Gaussian's standard deviation of 0.93 meV, which is four spacings of the lower half of the modes. The modes have Bose–Einstein statistics, and the structure is frozen at every temperature. Anharmonicity, the long free paths of sound waves, any electrons' heat and a film's interfaces are left out.", "known_error": "It usually reads low, and it failed its check on films. For about 55 bulk oxide glasses at room temperature, it gave a median 0.8 of the measured value, and 0.65 to 1.1 for eight in ten. About a quarter of those were measured as diffusivities, which we multiplied by our own heat capacities. For 19 oxide and nitride films the median was 0.8 too, but that range was 0.5 to 1.6, and it predicted the changes between one laboratory's films no better than assuming none. In–Zn and In–Ga–Zn oxides read 0.45 to 0.75, and no oxide of Hf or Zr could be checked. Other temperatures are nearly unchecked, and the cold values can be much lower still, as Si₃N₄'s was at 100 K.", "cautions": ["Some of these results are doubtful; see the notes after them."], "at_300_k_w_per_m_k": 0.666, "along_x_y_and_z_at_300_k_w_per_m_k": [0.651, 0.69, 0.658], "by_temperature_w_per_m_k": {"100 K": 0.387, "150 K": 0.502, "200 K": 0.58, "250 K": 0.631, "300 K": 0.666, "400 K": 0.708, "500 K": 0.731, "600 K": 0.744}, "notes_on_the_results": {"cautions": ["In this cell, some interpolated modes away from Γ are imaginary, and are left out."]}}, "dielectric_response": {"method": "Perturbation theory in r²SCAN+rVV10 by our DFT code, on a shifted 2×2×2 mesh, with the ions' part from the harmonic modes at Γ. One soft mode can dominate that part in a cell.", "known_error": "These weren't themselves checked against measurements. In 356 oxide cells both constants were a median 2% above those of a method in VASP, whose static constant erred by about 25% against measured oxides. That one was 1.6 to 1.8 times too high for five of nine films with much La or Zr, and only 0.4 to 0.6 of the four highest measured constants, those of Nb₂O₅, SrTa₂O₆, LaLuO₃ and a bismuth borate.", "electronic_dielectric_constant": 4.69, "static_dielectric_constant": 54.1, "mean_born_charges_e": {"Al": 2.46, "Ba": 2.67, "La": 3.96, "N": -3.04, "O": -2.54}}, "run_times": ["r²SCAN+rVV10 relaxation, perturbation theory with a field and Allen–Feldman sums in our DFT code (97 atoms): 670 s on 16 vCPUs (AMD EPYC)."]}